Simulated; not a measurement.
{"fragment": "CF4", "formula": "CF4", "face": "Co(0001)", "about": "Part of a network of reactions for the thermal atomic layer deposition of Co on itself. The slab was cut from the crystal at rev-vdW-DF2's lattice (a = 2.478, c = 4.003 Å), and is 6.0 Å thick, with its lowest 50% of atoms held. It's a magnet in rev-vdW-DF2, with up to 1.7 μB on an atom, and the learned potentials that proposed its structures take no spin. In rev-vdW-DF2's tests of this slab with Cl, CO and an adatom, a finer k-mesh than the energies' moved an energy of adsorption by up to 0.02 eV (1.2%), a wider cell (where the site was the same) by 0.01 eV (0.7%), and more held layers by 0.02 eV (0.9%), where the percentages are of those energies' mean size. r²SCAN+rVV10 makes the clean slab a stronger magnet than rev-vdW-DF2 does (1.80 μB an atom against 1.67), and can stand apart on it: counted from CH₄ and H₂, it puts a C atom 0.67 eV higher, against at most 0.13 on the pure metals without spin.", "method": "Plane-wave PAW DFT. rev-vdW-DF2 made the structures and vibrations, from starts that learned potentials proposed, and r²SCAN+rVV10, optB88-vdW and RPBE are single points on those structures. optB88-vdW is close kin to rev-vdW-DF2, so their agreement shows little, and RPBE has no dispersion, so it binds large fragments too weakly. A star marks what is adsorbed. Each fragment is alone in its cell on a clean face, where a film that grows is crowded and rough. Energies are electronic, with no zero-point energy unless they say so. The slab is Co64, with its lowest 32 atoms held, in a cell of 0.85 nm² by 25 Å, with a dipole correction. Its k-mesh is 2×2 shifted for structures and 3×3 shifted for energies, which are extrapolated from a Gaussian smearing of 0.2 eV. Each energy had a search for lower electronic states. rev-vdW-DF2's also tested for a magnet, and the other methods have spin only where it found one. Free molecules and solids were relaxed in rev-vdW-DF2 too, in cells and meshes of their own, and each method has one cutoff for them and the slab. Atoms count as bonded within 1.22 times the sum of their covalent radii plus 0.1 Å, and hollows of different stacking aren't told apart. Wavenumbers are with the slab held still, so by the reduced mass the stretch of a bond to one of its atoms is too low, by up to about half where that atom is much the lighter.", "search": "The learned potential PET-MAD relaxed 112 starts, which were made by docking it at random sites. It then tried 96 changes to the lowest. Another learned potential relaxed 144 more starts. DFT relaxed 5 of the proposed structures.", "known_errors": ["Against 9 binding energies of H, O and small molecules on Ru, Rh and Ir, derived from measurements, the mean absolute error was 0.33 eV (29% of the mean size) in rev-vdW-DF2, 0.49 (43%) in r²SCAN+rVV10, 0.33 (29%) in optB88-vdW and 0.29 (25%) in RPBE. In rev-vdW-DF2, all of them were too strong. RPBE's error is mostly that of NH₃ and two alkanes, which it binds too weakly or not at all. In rev-vdW-DF2, 7 differences between them of over 0.2 eV (0.61 on average) were 25% off, and 100% had the right sign. So rev-vdW-DF2 missed our pass mark (0.2 eV and 25%, with differences under 50% off and 85% right in sign). Trends between faces are barely tested. No measured case had a halogen, a precursor or a large ligand, or was on Mo or a compound.", "A random 75 early fragments were searched again, about three times as hard and from another seed. In rev-vdW-DF2 that found a state over 0.1 eV lower (3% of a mean formation energy) in 6 of them, by at most 0.8 eV. The larger ones among them had had about 50 to 65 starts on PET-MAD, where later ones have 112."], "first_starts_that_became_something_else_on_PET-MAD": {"CF2* + 2 F*": 2}, "adsorption_energy_eV": {"reaction": "CF4(g) → CF4*", "rev-vdW-DF2": -0.14, "r²SCAN+rVV10": -0.21, "optB88-vdW": -0.21, "RPBE": 0.06, "range": "0.27 eV, 174% of their mean size (0.07 eV without RPBE)", "signs": "differ, but only by RPBE's"}, "formation_energy_eV": {"reaction": "4 HF(g) + CH4(g) → CF4* + 4 H2(g)", "rev-vdW-DF2": 2.37, "r²SCAN+rVV10": 2.31, "optB88-vdW": 2.24, "RPBE": 3.03, "range": "0.79 eV, 32% of their mean size (0.13 eV without RPBE)", "signs": "agree"}, "desorption": {"about": "Whole, by detailed balance with an ideal gas, assuming that every collision sticks with no barrier, on 15 sites a nm². It may react sooner. The adsorbate's atoms vibrate harmonically on a rigid slab, with imaginary modes and those under 50 cm⁻¹ raised to that, which understates the entropy of what is loosely bound.", "°C": [200, 300, 400], "rev-vdW-DF2_zero_point_change_on_adsorbing_eV": 0.02, "free_energy_of_adsorption_at_10_Pa_eV": {"rev-vdW-DF2": [0.9, 1.1, 1.3], "r²SCAN+rVV10": [0.83, 1.04, 1.23], "optB88-vdW": [0.83, 1.03, 1.23]}, "log10_rate_constant_per_s": {"rev-vdW-DF2": [13.5, 13.6, 13.6], "r²SCAN+rVV10": [12.8, 13.0, 13.1], "optB88-vdW": [12.8, 13.0, 13.1], "range": [0.7, 0.6, 0.5]}, "unbound_at_this_structure_or_too_weakly_bound_for_a_rate_in": ["RPBE"]}, "in_rev-vdW-DF2": {"bonded": "no bond to the slab", "bonds_to_the_slab_Å": "none, and the nearest contact is 3.48 Å", "own_bonds_Å": {"F1–C2": 1.34, "C2–F3": 1.33, "C2–F4": 1.34, "C2–F5": 1.34}, "bader_charge_e": -0.04, "bader_charges_e": {"F1": -0.63, "C2": 2.46, "F3": -0.61, "F4": -0.63, "F5": -0.63}, "work_function_eV": {"clean": 5.21, "with_it": 5.12}, "moment_of_the_cell_μB": {"clean": 106.89, "with_it": 106.89}, "largest_move_of_a_slab_atom_Å": 0.01, "wavenumbers_cm-1": "5 10 17 29 31 33 411 411 596 596 597 863 1168 1169 1191", "structure_Å": "F1 0.00 0.00 3.50; C2 -0.01 -1.26 3.93; F3 -0.02 -1.27 5.27; F4 1.09 -1.89 3.49; F5 -1.09 -1.89 3.47"}, "run_times": ["a search for a fragment's poses with the learned potential PET-MAD (69 atoms): 726 s on 16 vCPUs (AMD EPYC).", "relaxations with a learned potential, and not DFT (69 atoms): 21 s on one shared H100.", "rev-vdW-DF2 relaxation of a slab, 6 runs (64 to 69 atoms): 82 to 606 s each on 16 vCPUs (AMD EPYC, Intel Xeon).", "rev-vdW-DF2 single point on a slab, with a search for lower electronic states, 3 runs (64 to 69 atoms): 125 to 431 s each on 16 vCPUs (AMD EPYC, Intel Xeon).", "r²SCAN+rVV10 single point on a slab, with a search for lower electronic states, 2 runs (64 to 69 atoms): 301 to 329 s each on 16 vCPUs (AMD EPYC).", "optB88-vdW single point on a slab, with a search for lower electronic states, 2 runs (64 to 69 atoms): 136 to 269 s each on 16 vCPUs (AMD EPYC, Intel Xeon).", "RPBE single point on a slab, with a search for lower electronic states, 2 runs (64 to 69 atoms): 103 to 182 s each on 16 vCPUs (AMD EPYC, Intel Xeon).", "rev-vdW-DF2 force constants of an adsorbate by finite differences in the DFT code (69 atoms): 722 s on 16 vCPUs (AMD EPYC)."]}